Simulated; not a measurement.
{"formula": "TlVO(SO4)2", "space_group": "P2_12_12_1", "property": "point defect", "of": {"defect": "O vacancy", "site": ["O", "4a", 0.0533, 0.5866, 0.3601]}, "method": {"name": "HSE06 supercell at one k-point, with the atoms held where r²SCAN left them after a search in PBEsol, and corrected for its size", "program": "VASP 6.6.1, with our DFT code for the band gap and the permittivities, and pydefect 0.10.1 for the correction", "known_error": "Seven anion vacancies' levels were 0.5 eV from measured ones on average."}, "notes": ["VASP then ran HSE06 on three of the defect's structures and on the perfect cell, with the atoms held. Those are the states that were stable in r²SCAN or might become so, and the hybrid hasn't tested any other charge. The valence-band top is the perfect cell's highest level, moved by r²SCAN's step from its k-point to the true top, and the gap of 2.7 eV is HSE06's by our DFT code. These values leave out spin–orbit coupling, which hardly changes the ground state's gap.", "Only the nearest neighbours are listed, so longer bonds may be left out.", "In such a compound of Tl and V, HSE06's gap may be too wide as well as too narrow, and the levels' depths err with it.", "The remaining notes are on the crystal's structure and ground state.", "The gap in r²SCAN is typically 20 to 30% too narrow, by our tests."], "caution": "Some of these results are doubtful; see the notes after them.", "structure": {"cell": {"a": 4.945, "b": 8.846, "c": 16.95}, "sites": [["Tl", "4a", 0.2254, 0.0865, 0.4446], ["V", "4a", 0.2471, 0.1692, 0.1918], ["S", "4a", 0.2436, 0.3755, 0.9255], ["S", "4a", 0.2467, 0.7706, 0.1991], ["O", "4a", 0.0214, 0.1928, 0.2855], ["O", "4a", 0.026, 0.9156, 0.6116], ["O", "4a", 0.0463, 0.3327, 0.7383], ["O", "4a", 0.0533, 0.5866, 0.3601], ["O", "4a", 0.2079, 0.2327, 0.6151], ["O", "4a", 0.2138, 0.5176, 0.4889], ["O", "4a", 0.2437, 0.336, 0.163], ["O", "4a", 0.2409, 0.7821, 0.445], ["O", "4a", 0.2459, 0.0828, 0.7371]], "relaxed_in": "r²SCAN", "starting_structure": "a calculated one from the Materials Cloud three-dimensional crystals database, as copied in the data set Massive Atomic Diversity"}, "values": {"host_band_gap_eV": 2.72, "stable_charges": [2, 1, 0], "further_charges_may_be_stable": true, "transition_levels": [{"charges": "+2/+1", "above_valence_band_eV": 1.49, "below_conduction_band_eV": 1.23}, {"charges": "+1/0", "above_valence_band_eV": null, "below_conduction_band_eV": null}]}, "ground_state": {"method": "r²SCAN", "program": "our DFT code", "energy_above_hull_meV_per_atom": 0, "magnetic_order": "none"}, "notes_on_the_results": {"notes": ["Charges from +2 to 0 were calculated, in a supercell of 104 atoms whose images lie 9.9 Å apart. There, at one mean-value k-point, away from Γ, VASP relaxed nine defect structures with PBEsol, and then, with r²SCAN, the best at each charge that the defect held. A relaxation stops, often at its first step in the second functional, once it is predicted to gain under 4 meV more in the first or 8 meV in the second, and that gain is counted. One that runs out of steps may have up to 50 meV left. The size correction (after Kumagai and Oba) uses a static permittivity of 7.6 to 19.0 by axis. Of three sites it is on the one that is lowest at a charge of +2, by 0.44 and 1.41 eV in PBEsol. Its other charges were started only there, and on another site its levels may differ. Of the nine sites that O has, only three were calculated.", "As the Fermi level rises through the gap, the defect's charge goes from +2 to +1, then 0. (+2/+1) lies 1.49 eV above the valence-band top and 1.23 eV below the conduction-band bottom. (+1/0) isn't settled: at a charge of 0, a further electron may well be held like the one before it, but this method can't show by how much. It isn't known whether the defect can turn negative.", "Counting from the valence-band top, the study from r²SCAN's energies, in the same gap, has (+2/+1) at 1.64 eV; (+1/0) unsettled at 2.37 eV. That study's energy at a charge of +1 isn't plain r²SCAN's, whose self-interaction tends to spread a carrier. The trapped electron's energy is taken from its orbital, as calculated in the same structure without that carrier.", "At a charge of +2, one S atom nearby moves 1.2 Å away from the site, and then has 4 O at 1.42 to 1.71 Å. At a charge of +1, with one unpaired electron and 81% of the atoms' spin on one V, one S atom nearby moves 1.2 Å away from the site, and then has 4 O at 1.42 to 1.72 Å.", "At a charge of +1, HSE06 leaves a force of 1.1 eV/Å, net of any in the perfect cell, on an atom, so that state might gain up to some tenths of an eV by relaxing. With self-interaction taken out, the study in r²SCAN traps an electron 1.08 eV from the conduction-band bottom, at a charge of +1. Methods can differ by half an eV or more on such a carrier, even on one structure.", "These further numbers aren't settled. By HSE06's own states, at +2, +1 and 0, (+1/0) lies 0.14 eV inside the conduction band."]}, "run_times": {"this_property": ["Our DFT code, r²SCAN single point (52 atoms, 12 k-points): 31 s on 4 vCPUs (AMD EPYC).", "Our DFT code, r²SCAN single point (52 atoms, 60 k-points): 28 s on 16 vCPUs (AMD EPYC).", "Our DFT code, HSE06 single point with band energies (52 atoms, 18 k-points, bands at 2 k-points): 5.9 min on 32 vCPUs (AMD EPYC).", "Our DFT code, r²SCAN single point with band energies (52 atoms, 30 k-points, bands at 4 k-points): 21 s on 16 vCPUs (AMD EPYC).", "Our DFT code, r²SCAN DFPT Γ-point phonons, permittivity and Born charges with their ground state (52 atoms, 24 k-points, further k-points of its own for the field's response): 8.4 min on 16 vCPUs (AMD EPYC).", "Our DFT code, r²SCAN DFPT Γ-point phonons with their ground state (52 atoms, 80 k-points): 15 min on 16 vCPUs (AMD EPYC).", "pydefect, finite-size charge corrections, 13 runs: 2 to 5 s each on 4 vCPUs, summing to 38 s.", "Its runs, timed or not, include those on the perfect crystal, and the semilocal search for the defect's structures."]}}